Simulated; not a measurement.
{"material": "amorphous Hf₈₁Si₁₉ oxynitride with 36% N", "family": "amorphous high-κ oxides", "design": {"base": "Hf", "second": "Si", "second_percent": 19, "third": null, "third_percent": 0, "fourth": null, "fourth_percent": 0, "nitrogen": 36}, "nominal_atomic_percent": {"Hf": 30.06, "N": 22.64, "O": 40.25, "Si": 7.05}, "method": "One cell of this glass, which learned potentials quenched from the melt and DFT then relaxed. One cell's values scatter about the glass's. Springs kept the hot anions from pairing. So fast a quench leaves more disorder than a real glass has, and the composition may really crystallise or unmix. VASP then calculated the cells in r²SCAN+rVV10 at one k-point, without spin. A cell counts as relaxed if no force is over 0.15 eV/Å. A learned potential proposes how the ions follow a strain or a field, and directions in which it slides are pinned. That can leave one cell's modulus a fifth too high. The moduli are Voigt's averages, an upper bound. Neighbours are counted within 1.32 times the cation's usual distance to its three nearest anions, and their means are over the cations. The mean bond length averages each kind of bond's median. The formation energy is from the elements' crystals and molecules, whose runs had their own cutoff and k-meshes, with no correction. The electrons' responses are plain r²SCAN's. The spectrum is of independent electrons on a finer mesh, with the empty bands raised by HSE06's shift. Tauc's line is fitted where α is 30,000 to 200,000 per cm, and no gap is given where it ends well below the cells' lowest transitions. The index is at 633 nm, from ε∞ in a finite field, with that spectrum's dispersion.", "check_against_measurements": {"summary": "Against measurements on dense films and bulk glasses of oxides and oxynitrides, this method's mean error, and its root-mean-square error in a change, were: density 1% low and 5% (45 cases); Young's modulus 18% low and 21% (29 cases); index 1% high and 3% (34 cases); dielectric constant κ 3% low and 37% (76 cases); Tauc gap 13% low and 23% (31 cases, and 1 with no value). Over amorphous materials of all sorts, they were 1% high and 2% for 50 bond lengths, and 1% high and 13% for 53 coordination numbers. No formation energy or thermal conductivity was compared.", "properties": {"density": {"bar": "met", "least_change_taken_as_resolved": "12%"}, "Young's modulus": {"bar": "missed, with an error in a change of 21% (23% among films), against a bar of 11% and 64% for predicting no change", "least_change_taken_as_resolved": "26%"}, "refractive index": {"bar": "missed, with an error in a change of 4.1% among films, against a bar of 3.5% and 19% for predicting no change", "least_change_taken_as_resolved": "7%"}, "dielectric constant κ": {"bar": "missed, with an error in a change of 37% (45% among films), against a bar of 15% and 90% for predicting no change", "least_change_taken_as_resolved": "57%"}, "Tauc gap": {"bar": "missed, with an error in a change of 23%, against a bar of 9% and 39% for predicting no change", "least_change_taken_as_resolved": "26%"}, "mean bond length": {"bar": "missed, with an error in a change of 2.7% among films, against a bar of 2% and 22% for predicting no change", "least_change_taken_as_resolved": "4%"}, "mean coordination number": {"bar": "missed, with an error in a change of 13% (15% among films), against a bar of 10% and 69% for predicting no change", "least_change_taken_as_resolved": "17%"}}}, "atoms_in_the_cell": {"Hf": 29, "N": 22, "O": 39, "Si": 7}, "density_g_per_cm3": 8.96, "youngs_modulus_gpa": 192.366, "mean_coordination": 5.806, "mean_bond_length_angstrom": 2.072, "formation_energy_ev_per_atom": -2.845, "static_dielectric_constant": 20.742, "refractive_index": 2.286, "tauc_gap_ev": 3.829, "bulk_modulus_gpa": 165.558, "shear_modulus_gpa": 73.627, "electronic_dielectric_constant": 4.986, "hse06_gap_between_levels_at_gamma_ev": 3.919, "failures": [], "structure_from_the_learned_potential": {"cubic_cell_side_angstrom": 10.546, "positions_angstrom": {"Hf": [[7.005, 7.701, 4.133], [10.349, 1.485, 2.246], [4.124, 9.938, 7.401], [6.765, 1.56, 7.171], [3.029, 0.891, 1.696], [3.895, 3.686, 6.607], [1.893, 8.718, 9.799], [0.651, 5.667, 7.023], [8.994, 9.816, 6.376], [9.531, 3.416, 8.478], [9.293, 0.153, 9.689], [3.586, 5.851, 10.535], [5.7, 3.385, 3.587], [2.116, 2.927, 9.711], [7.343, 0.177, 1.876], [7.857, 3.148, 1.085], [6.829, 6.395, 1.23], [1.324, 0.977, 7.342], [0.104, 4.949, 0.581], [2.121, 9.514, 4.328], [5.798, 3.947, 9.073], [9.228, 7.132, 8.907], [4.7, 8.957, 2.12], [7.4, 4.843, 6.488], [9.684, 8.53, 1.53], [2.645, 4.089, 2.879], [9.862, 6.588, 4.179], [4.141, 6.837, 7.065], [6.291, 8.856, 9.653]], "N": [[2.912, 8.452, 6.342], [7.529, 3.346, 7.967], [5.771, 0.219, 8.737], [9.638, 2.166, 4.145], [0.702, 4.447, 9.175], [3.878, 10.519, 3.523], [5.513, 10.47, 0.854], [0.469, 9.887, 6.24], [0.712, 7.567, 8.181], [0.596, 7.204, 5.594], [3.085, 7.843, 3.417], [7.074, 3.189, 5.259], [7.105, 1.932, 2.946], [5.474, 5.159, 7.185], [2.424, 10.261, 8.511], [0.104, 9.425, 10.41], [9.154, 5.517, 7.623], [5.605, 7.051, 2.703], [8.87, 1.373, 0.695], [4.317, 2.573, 4.937], [6.288, 2.474, 10.479], [8.38, 7.192, 2.518]], "O": [[8.631, 0.879, 7.848], [2.146, 4.332, 0.81], [9.862, 6.767, 0.257], [8.761, 4.314, 10.249], [5.527, 5.277, 0.06], [2.797, 0.515, 5.8], [2.678, 5.354, 6.67], [2.956, 9.562, 0.961], [5.048, 2.515, 7.775], [0.934, 5.722, 2.781], [7.369, 7.07, 9.816], [4.182, 4.981, 4.167], [7.936, 6.043, 4.925], [9.25, 10.2, 2.594], [8.69, 8.466, 5.006], [7.822, 0.68, 5.448], [5.294, 0.307, 5.968], [4.007, 2.767, 2.308], [3.292, 7.082, 8.993], [5.126, 7.169, 5.136], [8.497, 8.902, 8.148], [6.859, 4.578, 2.232], [1.523, 3.177, 4.252], [1.432, 1.925, 0.996], [7.974, 9.415, 0.278], [0.648, 8.147, 2.873], [10.279, 4.796, 5.15], [5.338, 8.327, 7.857], [3.389, 5.891, 2.161], [1.91, 7.118, 0.718], [9.923, 3.554, 1.842], [0.04, 2.793, 6.607], [6.477, 9.47, 3.2], [2.481, 2.6, 7.643], [3.675, 4.243, 9.267], [5.106, 7.819, 0.364], [1.374, 0.366, 3.012], [0.272, 1.681, 9.022], [3.717, 1.579, 10.316]], "Si": [[1.215, 8.346, 6.722], [7.995, 2.003, 4.441], [1.919, 7.046, 2.381], [5.315, 1.112, 10.163], [4.322, 6.603, 3.718], [0.079, 3.202, 5.004], [4.171, 0.924, 4.909]]}}, "structure_relaxed_by_dft": {"cubic_cell_side_angstrom": 10.533, "positions_angstrom": {"Hf": [[6.982, 7.712, 4.135], [10.343, 1.479, 2.239], [4.137, 9.945, 7.386], [6.769, 1.57, 7.144], [3.021, 0.894, 1.693], [3.888, 3.68, 6.598], [1.905, 8.706, 9.787], [0.64, 5.604, 6.984], [8.988, 9.801, 6.363], [9.502, 3.386, 8.503], [9.29, 0.146, 9.662], [3.586, 5.854, 10.531], [5.704, 3.376, 3.579], [2.112, 2.931, 9.703], [7.327, 0.182, 1.848], [7.85, 3.155, 1.088], [6.826, 6.379, 1.231], [1.34, 0.973, 7.336], [0.109, 4.966, 0.625], [2.098, 9.502, 4.327], [5.771, 3.945, 9.071], [9.218, 7.093, 8.897], [4.69, 8.94, 2.101], [7.386, 4.83, 6.476], [9.671, 8.54, 1.516], [2.648, 4.081, 2.875], [9.831, 6.6, 4.173], [4.124, 6.838, 7.062], [6.278, 8.838, 9.637]], "N": [[2.904, 8.434, 6.334], [7.509, 3.344, 7.963], [5.795, 0.221, 8.702], [9.634, 2.128, 4.159], [0.679, 4.437, 9.208], [3.863, 10.499, 3.51], [5.524, 10.415, 0.806], [0.477, 9.855, 6.23], [0.7, 7.537, 8.171], [0.613, 7.163, 5.578], [3.066, 7.825, 3.43], [7.06, 3.151, 5.266], [7.105, 1.936, 2.933], [5.457, 5.147, 7.161], [2.448, 10.26, 8.505], [0.139, 9.454, 10.424], [9.14, 5.481, 7.616], [5.6, 7.039, 2.702], [8.87, 1.384, 0.668], [4.298, 2.575, 4.916], [6.286, 2.463, 10.474], [8.366, 7.191, 2.513]], "O": [[8.66, 0.902, 7.809], [2.161, 4.339, 0.81], [9.862, 6.784, 0.27], [8.718, 4.374, 10.267], [5.52, 5.253, 0.073], [2.798, 0.514, 5.8], [2.672, 5.35, 6.672], [2.962, 9.544, 0.954], [5.039, 2.506, 7.765], [0.935, 5.699, 2.765], [7.359, 7.065, 9.804], [4.16, 4.978, 4.17], [7.889, 6.048, 4.919], [9.222, 10.203, 2.588], [8.702, 8.438, 4.996], [7.806, 0.645, 5.423], [5.296, 0.313, 5.94], [4.012, 2.752, 2.303], [3.275, 7.077, 8.99], [5.113, 7.178, 5.13], [8.502, 8.884, 8.134], [6.828, 4.573, 2.244], [1.513, 3.182, 4.251], [1.437, 1.946, 1.009], [7.991, 9.401, 0.271], [0.633, 8.127, 2.881], [10.212, 4.797, 5.106], [5.321, 8.309, 7.87], [3.397, 5.892, 2.167], [1.905, 7.109, 0.724], [9.9, 3.548, 1.86], [0.056, 2.883, 6.623], [6.456, 9.466, 3.166], [2.475, 2.605, 7.631], [3.668, 4.253, 9.241], [5.096, 7.778, 0.361], [1.361, 0.342, 2.992], [0.3, 1.68, 9.011], [3.72, 1.578, 10.308]], "Si": [[1.207, 8.305, 6.71], [7.984, 1.972, 4.431], [1.912, 7.037, 2.39], [5.318, 1.104, 10.133], [4.316, 6.599, 3.713], [0.058, 3.209, 4.993], [4.161, 0.927, 4.889]]}}, "run_times": ["melt and quench on the learned potential PET-MAD-S 1.6 (with VASP's single points, to correct its pressure), 6 runs (97 atoms): 3,283 to 7,360 s each on 4 vCPUs (AMD EPYC, Intel Xeon).", "r²SCAN+rVV10 relaxation in VASP, 6 runs (97 atoms): 333 to 913 s each on 16 vCPUs (AMD EPYC, Intel Xeon).", "r²SCAN response to a field in VASP, 4 runs (97 atoms): 1,292 to 2,498 s each on 16 vCPUs (AMD EPYC, Intel Xeon).", "r²SCAN+rVV10 force constants in VASP, 4 runs (97 atoms): 396 to 633 s each on 16 vCPUs (AMD EPYC).", "r²SCAN+rVV10 elastic constants in VASP, 6 runs (97 atoms): 822 to 1,423 s each on 16 vCPUs (AMD EPYC).", "HSE06 levels in VASP, 4 runs (97 atoms): 200 to 269 s each on 16 vCPUs (AMD EPYC).", "r²SCAN optical spectrum in VASP, 4 runs (97 atoms): 669 to 1,073 s each on 16 vCPUs (AMD EPYC, Intel Xeon)."]}